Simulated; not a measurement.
{"formula": "Ag5AuF8", "space_group": "I-4", "property": "band gap under pressure", "method": {"name": "r²SCAN, from cells of slightly less and more volume with the shape and atoms relaxed, at 0 K", "program": "dft", "known_error": "In our tests of r²SCAN on nine mostly stiff crystals without moments, the gap's dE/d ln V was on average 1.0 eV from the measured one and its dE/dP 7 meV per GPa, though a soft crystal's error per GPa can be many times that."}, "notes": ["The slopes leave out spin–orbit coupling, which can change them.", "The remaining notes are on the crystal's structure and ground state.", "r²SCAN puts Cu's and Ag's filled d levels too high, so such a compound's gap is typically 1 to 2 eV too narrow, and can close."], "caution": "Some of these results are doubtful; see the notes after them.", "structure": {"cell": {"a": 7.08, "c": 7.847}, "sites": [["Ag", "2a", 0, 0, 0], ["Ag", "8g", 0.1178, 0.2703, 0.6039], ["Au", "2c", 0, 0.5, 0.25], ["F", "8g", 0.0248, 0.224, 0.2594], ["F", "8g", 0.1128, 0.3146, 0.9223]], "relaxed_in": "r²SCAN", "starting_structure": "a calculated one from the Alexandria database"}, "values": {"gap_slope_with_pressure_meV_per_GPa": null, "gap_slope_with_log_volume_eV": null, "least_direct_gap_slope_with_log_volume_eV": null, "hydrostatic_bulk_modulus_GPa": 48.4}, "ground_state": {"method": "r²SCAN", "program": "dft", "energy_above_hull_meV_per_atom": 45, "band_gap_eV": 0.53, "band_gap_with_spin_orbit_eV": 0.54, "magnetic_order": "none"}, "notes_on_the_results": {"notes": ["With 2% less and more volume (steps of 0.02 in ln V), and the shape and atoms relaxed, the pressure changes by +1.02 and −0.91 GPa, which is a bulk modulus of 48.4 GPa. Each 1% of volume changes a by 0.32% and c by 0.36%.", "The r²SCAN gap changes by −76 meV when squeezed and by +91 meV when stretched. Those make no single slope. The squeezed side alone gives a dE/d ln V of 3.78 eV and the stretched side 4.56, and neither counts as a result.", "The least direct gap changes by −76 meV when squeezed and by +91 meV when stretched. Those make no single slope. The squeezed side alone gives a dE/d ln V of 3.78 eV and the stretched side 4.56, and neither counts as a result."]}, "run_times": {"this_property": ["r²SCAN relaxation in a fixed cell, 7 runs (14 atoms, 192 k-points): from 9 s (2 steps) to 20 s (5 steps) on 16 vCPUs (AMD EPYC), summing to 1.7 min.", "r²SCAN single point with band energies, 3 runs (14 atoms, bands at 27 k-points): from 21 s to 23 s (both of those: 108 k-points) on 4 vCPUs (AMD EPYC), summing to 67 s.", "Together these used 31 vCPU-minutes."]}}